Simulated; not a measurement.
{"formula": "Na2CeTiS4", "space_group": "P2/m", "property": "orbital make-up of the electronic states", "method": {"name": "r²SCAN, with Löwdin's projections of the states", "program": "our DFT code", "known_error": "In our tests on 61 crystals, our DFT code and VASP agreed within 0.05 eV on a centre and 1 point on a share nine times in ten, but another choice of orbitals often changes a share by 10 to 60% of itself, and typically moves a centre by 0.1 eV, or by 0.3 for an early metal's d and 0.7 for a metal's p."}, "notes": ["Our DFT code projects the states on free atoms' orbitals, made orthogonal by Löwdin's method, and our own script averages over energy, so counts and shares are approximate.", "A shell's centre is the mean energy of the middle 80% of its filled states, over all its element's atoms, and its marks are the means around their 10% and 90% points. Its count includes its share of the bonds, so a formally empty shell has one too.", "Energies are from the Fermi level, and states are counted down to −12 eV, or −17 for Ce 5d, Ti 3d and S 3p. A shell may have gaps between its marks, so its centre is a mean and needn't be a level. Weight in a distant band can pull a mark far out, and the centre too.", "Densities of states are of both spins, and are converged to about 5%, except beside narrow peaks and in dips. Those at the Fermi level are averaged over about 0.1 eV, so beside a steep edge they take in its tail.", "The rest of the states lies in shells that aren't named, such as most elements' outer s, or in no orbital, as between the atoms. Most metals' empty p shells aren't projected on, so their neighbours' counts and shares take in part of that weight.", "The d shell of Ce is wide enough to take in part of the neighbours' states, so its weight in the filled states and at the Fermi level can be too high.", "These states are calculated without spin–orbit coupling, which would split Ce 4f.", "The remaining notes are on the crystal's structure and ground state.", "r²SCAN leaves the 4f electron of trivalent Ce at the Fermi level, which can make an insulator a metal. A partly filled 4f shell has several states in r²SCAN, and a calculation can end in one that is up to 0.1 eV per atom above the lowest.", "Without a U, r²SCAN can turn an insulating sulfide or selenide with moments into a metal, as r²SCAN did GaV₄S₈ in our tests, though most such metals had no gap in HSE06 either.", "r²SCAN can give a metal moments that are too large, or that the real one lacks, and can choose the wrong order."], "caution": "The crystal's structure or ground state is in some doubt; see the notes after the results.", "structure": {"cell": {"a": 6.735, "b": 3.908, "c": 6.995, "beta": 108.74}, "sites": [["Na", "1a", 0, 0, 0], ["Na", "1e", 0.5, 0.5, 0], ["Ce", "1f", 0, 0.5, 0.5], ["Ti", "1g", 0.5, 0, 0.5], ["S", "2m", 0.2696, 0, 0.7301], ["S", "2n", 0.2852, 0.5, 0.2847]], "relaxed_in": "r²SCAN", "starting_structure": "a calculated one from the Alexandria database"}, "values": {"filled_shells": {"Ce 5d": {"electrons_per_atom": 1.9, "centre_eV": null, "lower_mark_eV": null, "upper_mark_eV": -2.7}, "Ce 4f": {"electrons_per_atom": 1.2, "centre_eV": -0.51, "lower_mark_eV": -2.8, "upper_mark_eV": 0.0}, "Ti 3d": {"electrons_per_atom": 2.5, "centre_eV": -2.62, "lower_mark_eV": -6.2, "upper_mark_eV": -0.4}, "S 3p": {"electrons_per_atom": 4.9, "centre_eV": -3.46, "lower_mark_eV": -4.7, "upper_mark_eV": -2.3}}, "states_at_the_fermi_level_per_eV_per_atom": 0.4, "mean_states_per_eV_per_atom_in_ranges_from_the_fermi_level": {"−1.5 to 0 eV": 0.17, "−0.3 to 0 eV": 0.41, "0 to 0.3 eV": 0.4, "0 to 1.5 eV": 0.7}, "shares_at_the_fermi_level_percent": {"Ce 4f": 78, "Ti 3d": 16, "S 3p": 2, "Ce 5d": 2, "the rest": 1}, "states_at_the_fermi_level_per_eV_per_atom_of_its_element": {"Ce 5d": 0.064, "Ce 4f": 2.48, "Ti 3d": 0.52, "S 3p": 0.016}}, "ground_state": {"method": "r²SCAN", "program": "our DFT code", "energy_above_hull_meV_per_atom": 73, "magnetic_order": "ferromagnetic", "kind_of_order_is_decided_in_this_method": false}, "notes_on_the_results": {"notes": ["Part of Ce 5d lies far down, among the s bands, which pull its lower mark down to −13.2 eV, and can pull its centre too, which comes out at −4.94 eV, so neither is given as a value.", "Within 1.5 eV of the Fermi level the density of states, per eV and atom and averaged over about 0.1 eV, is highest (1.60) at the upper end of that range. Unaveraged, it is under 0.002, as in a gap or a very light band, from about −1.80 to −0.70 eV.", "The remaining notes are on the crystal's structure and ground state.", "The magnetic order is undecided, since the lowest states are too close to rank with confidence.", "Relaxing the crystal in its magnetic order failed or led to another order, so its structure is not its own minimum.", "A distortion to a lower symmetry strains the crystal by up to 0.4% and shifts atoms by up to 0.04 Å, which is averaged out in the structure that is given."]}, "run_times": {"this_property": ["Our DFT code, r²SCAN single point with density of states (16 atoms, 6×6×6 k-mesh, 10×10×10 k-mesh for the density of states, spin-polarised): 13 min on 32 vCPUs (Intel Xeon)."]}}